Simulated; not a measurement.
{"formula": "Hf3Ti2Sb3", "space_group": "P6_3/mcm", "property": "magnetic ground state among collinear orders", "method": {"name": "r²SCAN", "program": "dft", "known_error": "On metals with no moment on V to Ni or in an f shell in our tests, it told rightly whether a magnet has a net moment or is an antiferromagnet in 4 of 7, gave moments to 7 of 18 that have no magnetic order, and made weak magnets' moments several times too large. Its competing phases and elements may have used any of our builds. Put on one zero, their energies agreed within 0.13 meV per atom in nine of ten, but about one magnetic run in fifty ended in another state."}, "notes": ["The values leave out spin–orbit coupling."], "caution": "Some of these results are doubtful; see the notes after them.", "values": {"magnetic_order": "none", "kind_of_order_is_decided_in_this_method": true, "net_moment_μB_per_formula_unit": 0.0, "list_of_orders": [{"order": "spins opposed in all of the Ti–Ti pairs at 2.76 Å (0.3 μB on Ti)", "energy_meV_per_magnetic_atom": -0.9}, {"order": "no moments", "energy_meV_per_magnetic_atom": 0}]}, "structure": {"cell": {"a": 8.219, "c": 5.516}, "sites": [["Hf", "6g", 0.238, 0, 0.25], ["Ti", "4d", "1/3", "2/3", 0], ["Sb", "6g", 0.6016, 0, 0.25]], "relaxed_in": "r²SCAN", "starting_structure": "a calculated one from the Alexandria database"}, "ground_state": {"method": "r²SCAN", "program": "dft", "energy_above_hull_meV_per_atom": 29}, "notes_on_the_results": {"notes": ["By their coarse meshes of k-points, the list's energies can be several meV off.", "This is the lowest state found from eight collinear starts. The list's distances and energies, per Ti, are from rougher runs with fewer k-points, on the structure relaxed from parallel spins. The differences below zero are too small for those runs to tell, and the lowest had no final run."]}}